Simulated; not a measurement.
{"material": "amorphous SiO₂/largely crystalline HfO₂ with an oxide layer of 75% Yb and 25% Ba", "family": "dipole layers between amorphous silica and largely crystalline hafnia", "design": {"dopant": "Ba", "codopant": "Yb", "share": 75}, "added_cations_1e14_per_cm2": {"Ba": 1.81, "Yb": 5.44}, "method": "Learned potentials made this structure. NEP89 quenched the two films, and PET-MAD relaxed them, and then, with every mass set to 25 u, melted the middle of the stack at 5000 K, held it at 3200 K for 4.5 ps, cooled it to 1400 K in 9 ps and then to 100 K, and relaxed it. r²SCAN in VASP at 420 eV (PAW, Γ point, dipole correction) then relaxed it for up to 12 steps, towards 0.12 eV/Å. Atoms tagged 0 stayed where the potentials put them, and those tagged 2 moved as one body. A threshold shift is the vacuum step of a blank, which is the same stack with a layer of HfO₂, less this stack's. The learned potential is poor for open 4f shells, so it melted Lu in place of Yb, and only the DFT relaxation tells the two apart. There Yb is trivalent, with its 4f electrons held in the core, so their levels are left out of the gap. Our DFT code has no PAW file of Eu, Gd or Yb with 4f in the core, so VASP calculated these cells. The undoped ones are our DFT code's.", "check_against_measurements": {"summary": "This method missed its check against measured shifts twice. At first, against the stack with no layer, only three of La, Al, Y, Mg and Sc had the right sign, where four were asked. The blank was brought in after that, and Ti, Ta, Sr and three lanthanides were tried, the last with Y standing in for them in the melt. Differences between layers were then 0.32 V off (root mean square), where 0.25 was allowed and predicting no change gives 0.44. Against the blank, ten of the 11 shifts were too negative, and two of the three measured as positive weren't reproduced. The most negative shift was about twice the largest reported for it, and for the four new elements with negative measured shifts, differences were no better than predicting none. So the check supports a large change's direction, and not its size. Most measured doses are unknown, and two values are inferred from abstracts. The other elements, and the gap, thickness and energy, are unchecked.", "properties": {"threshold shift": {"bar": "missed, with differences between layers 0.32 V off, where 0.25 was allowed and predicting no change gives 0.44, and two of three measured positive shifts not reproduced", "least_change_taken_as_resolved": "0.75 V"}}}, "limits": "There is no silicon channel, gate metal or fixed charge, and the layer was put at the interface by hand. The potentials have no explicit long-range electrostatics. PET-MAD's energies favour large dipoles more than r²SCAN's do, so it probably exaggerates differences between layers. The slab's free faces can set its gap. The melt's height is fixed by an assumed volume for each oxide, which the added thickness mostly repeats.", "zero_of_the_shifts": "The blank only adds HfO₂ to HfO₂, which should shift nothing, yet its vacuum step lies 0.26 ± 0.05 V from that of the stack with no layer, for an unknown cause. So the zero of these shifts is unsure by about that much, and those from the blank were mostly more negative than the measured ones.", "cells": 128, "threshold_shift_V": {"mean": -0.688, "standard_error": 0.084}, "added_thickness_angstrom": {"mean": 2.659, "standard_error": 0.023}, "slab_gap_r2SCAN_plus_HSE06_opening_eV": {"mean": 4.801, "standard_error": 0.053}, "energy_per_cation_from_crystalline_oxide_eV": {"mean": -0.295, "standard_error": 0.028}, "single_cells_shifts_V": [-2.05, -0.9, -1.5, -1.11, -0.72, 0.02, -1.78, -2.3, 0.1, 0.15, -0.9, -1.54, -0.91, -0.81, 0.34, -1.58, 0.1, -0.29, 1.07, -1.01, -0.52, -1.01, 0.18, 0.03, -0.54, 0.22, 0.45, -1.12, -0.46, -1.41, -0.68, -0.71, -1.74, 0.01, -0.36, -0.61, -2.13, -0.69, 0.25, -1.49, 0.9, -0.19, -1.33, -0.71, -2.87, -0.82, 0.89, -0.94, 1.36, -3.23, -1.79, -1.58, -0.36, -1.82, -1.09, -0.7, -1.59, -0.12, 1.5, -0.59, 0.1, -0.45, -2.17, -1.83, 0.3, -0.22, 0.58, -0.59, -0.46, -0.98, -1.53, 0.24, 1.95, -0.37, -0.95, 0.58, -0.62, -1.14, -1.43, 0.19, -2.14, -1.19, -0.78, -0.83, -1.01, -1.09, -0.59, -0.31, -1.02, -1.7, 0.21, 0.28, 0.65, -0.4, -0.56, -0.55, -2.5, 1.38, -0.05, -1.74, -1.39, -1.54, 0.03, -0.25, -1.24, -3.3, -0.83, -0.31, -1.07, -2.17, -0.05, -1.0, -0.5, -0.66, -1.2, -0.49, -2.53, -1.44, -0.52, -0.3, -0.3, -0.32, 1.31, -1.8, -0.6, 0.56, -0.87, 0.46], "report": "Means over 128 cells, each ± its standard error. Learned potentials melted, quenched and relaxed them, and r²SCAN relaxed their middles further.\nThreshold shift from the blank: −0.69 ± 0.08 V. Single cells scatter by 0.95 V, with quartiles of −1.26, −0.67 and −0.05 V.\nThat is a dipole of −0.25 ± 0.03 D for each added cation, counted positive where the hafnia's side is positive.\nFrom the stack with no layer, the shift would be −0.42 ± 0.09 V. The check against measurements didn't settle which zero is better.\nFormal ionic charges on the same atoms, with no electronic screening, would give −0.98 ± 0.34 V from the blank.\nNo measured shift was compared for Ba.\nNo measured shift was compared for Yb.\nBa: effective coordination number 5.6, with Ba–O bonds of 2.73 Å. Of its oxygens, 60% also bind Si and 47% Hf. Its depths have a standard deviation of 2.0 Å.\nYb: effective coordination number 5.1, with Yb–O bonds of 2.19 Å. Of its oxygens, 48% also bind Si and 58% Hf. Its depths have a standard deviation of 2.2 Å.\nAgainst the stack with no layer, Si–O–Si bridges change by −3.0 ± 0.2 a cell, and oxygens on just one Si by +6.0 ± 0.3. Against the blank, whose HfO₂ itself opens about two bridges, they change by −0.9 ± 0.2 and +1.9 ± 0.3.\nThickness added to the stack with no layer: +2.66 ± 0.02 Å. The melt was held 2.72 Å taller, by an assumed 37.5 Å³ for each added cation with its oxygen, so this thickness mostly repeats an input.\nGap of the whole slab: 4.80 ± 0.05 eV, against 5.09 in the blank. It is r²SCAN's mean of 3.80 eV, plus the 1.00 eV that HSE06 adds in 4 of the cells.\nIn r²SCAN the highest filled state lies 92% on O, with 29% in the two unmelted outer layers. In r²SCAN the lowest empty state lies 53% on Hf, 27% on O, 10% on Yb, 9% on Si, with 58% in the two unmelted outer layers. A state's shares are of its weight inside VASP's PAW spheres, and another division would give other shares.\nEnergy to take in a cation from BaO (space group 225, relaxed in r²SCAN in VASP) and Yb₂O₃ (space group 206, relaxed in r²SCAN in VASP): −0.29 ± 0.03 eV. It includes what the fast quench leaves in the glass.\nThe learned potential is poor for open 4f shells, so it melted Lu in place of Yb, and only the DFT relaxation tells the two apart. The undoped ones are our DFT code's.\nr²SCAN's root mean square force on the melted atoms was 0.24 eV/Å before it relaxed them. The largest force left in a cell has a median of 0.23 eV/Å, and is at most 1.71.", "run_times": ["melt and quench of 2 cells with the learned potential PET-MAD, 64 runs (163 atoms): 3,443 to 9,035 s each on 4 vCPUs (AMD EPYC, Intel Xeon).", "r²SCAN relaxation in VASP, 128 runs (163 atoms): 1,469 to 5,126 s each on 16 vCPUs (AMD EPYC, Intel Xeon).", "HSE06 single point in VASP, 4 runs (163 atoms): 1,320 to 2,649 s each on 16 vCPUs (AMD EPYC, Intel Xeon)."]}